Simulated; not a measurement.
{"property": "capture of carriers at a defect's level", "host": "β-Ga₂O₃", "formula": "Ga2O3", "space_group": "C2/m", "defect": "N on a site of O next to S on a site of O", "symbol": "N_O–S_O", "level": "(+2/+1)", "lies_on": "site 3 of O's 3 kinds (3 Ga at a mean 1.87 Å in the crystal) and site 3 of O's 3 kinds (3 Ga at a mean 1.87 Å in the crystal)", "method": "Every value is calculated by DFT, and not measured, in our plane-wave PAW DFT code. Each is under its method's name: the screened hybrid HSE06; DD-r²SCAN, which is r²SCAN with a share of 1/ε∞ = 0.265 of unscreened exact exchange; the middle-range hybrid HISS; or plain r²SCAN, whose gap is too narrow. The cell has 170 sites, on r²SCAN's lattice, with one mean-value k-point and smooth cutoffs centred on 510 eV (HSE06 and HISS) and 540 eV (DD-r²SCAN and r²SCAN). Each charge's start came from a search of many sites, shapes and spins in r²SCAN and HSE06, on an earlier build. HSE06 relaxed those starts. To find two states that a downhill path joins, one charge's structure is then given the other charge and relaxed. Each method relaxed both states at those spins, and followed each along the line through the minima, with closed shells kept unpolarised. Lower electronic states were searched for at both minima's structures, and not at the other points. The points take a looser SCF tolerance than the default, which moved a test's energy by under 0.2 meV. Where the carrier leaves its orbital on the defect, the difference of the two curves is extended as a straight line. Levels have Kumagai and Oba's correction (Phys. Rev. B 89, 195205), and count from that method's own band edges. The ions beyond the cell are added, as a second vibration that a point charge displaces, to the relaxation energies, Huang–Rhys factors, light, barriers and cross-sections. Cross-sections follow Alkauskas, Yan and Van de Walle (Phys. Rev. B 90, 075202), on each method's anharmonic curves. All take HSE06's electron–phonon coupling with the bands within 26 meV of the edge, uncorrected for the cell's charge, and a point charge's Sommerfeld factor at HSE06's harmonic mean mass. That analysis is by our own code. There is no spin–orbit coupling, dispersion term, vibrational entropy or narrowing of the gap by vibrations.", "lab_check": {"result": "This kind missed most of the marks that were set before it was compared with measurements. Only its levels passed. The figures are HSE06's, mostly for Si, Ge and GaN, and no gate oxide or silicon nitride was checked.", "levels": "Passed in HSE06 and DD-r²SCAN, and missed in the other two. 55 of 57 were found, and missed by 0.13 eV on average (10% of the gap), and by up to 0.67. DD-r²SCAN's missed by 0.13, HISS's by 0.18 and r²SCAN's by 0.28. Differences within a host missed by 0.14 eV, which is 90% of their mean size, though those over 0.2 eV had the right sign in 93% of pairs. The only three in oxides (Ga₂O₃ and ZnO) were all about 0.4 eV too shallow (34 to 71% of their depth). HSE06's gaps of GaN and AlN are 8% too narrow, and the other hybrids' 5 to 16% too wide. Oxides' gaps may be further off.", "relaxation_energies": "Missed. 20 were too large by 0.17 eV on average (53% of the measured mean), as an offset and not a factor, and the other hybrids' were larger still. In GaN about 0.07 eV of that comes from how the measured ones are defined. Changes within a host were good to 28%, and those over 0.1 eV had the right sign in 96% of pairs. Ten phonon energies were 37% too low, largely as they leave out the ions beyond the cell.", "light": "Missed. All 16 energies were too low, by 0.45 eV on average (17%; DD-r²SCAN's missed by 12% and HISS's by 11%) and by up to 1.3 in ZnO, though changes over 0.2 eV within a host all had the right sign. Ten widths in GaN were within 11% on average, but their order was unreliable.", "cross_sections": "Missed badly. 30 of 44 got a value. The 16 that release under three times their relaxation energy were off by a median factor of 10, and by up to 10⁵. The other 14 were off by a median factor of about 6,000, and by up to 10¹⁰ or more, nearly all too low, as were all 7 at attractive centres.", "barriers": "Missed. The cross-sections' own had a value for only 11, which missed by 0.02 eV on average, or as much as their size. Of the 16 classical barriers on the curves, 8 were under 0.1 eV, and the rest were 0.12 to 2.3 eV. So a high barrier or a small cross-section here doesn't show that the real capture is slow."}, "known_error": "A random sample, of 69 levels of 25 defects, was repeated in HSE06 in a cell about twice as large, at one k-point. In gaps over 2 eV the levels moved by 0.3% of the gap on average, the relaxation energies by 1.5% of their mean and the barriers by 5% of theirs. In narrower gaps those were 1.3%, 7% and 27%, the last mostly in a few cases. Cross-sections typically moved under twofold, but at worst by over 10⁵ (in Ge). By the later, fuller set of those repeats, about one in nine distances between the minima, and one in seven Huang–Rhys factors, moved by 10% or more. Searching 26 crossings in all coordinates changed their barriers by about 20% of their mean, and lowered 5 by over 0.1 eV. In a small cell, VASP's HSE06 repeated 172 sums of the two relaxation energies to 0.3% of their mean in the wider gaps, and to 0.5% in the narrower. In one more it ended in another electronic state, and was 55% higher. A barrier that rests on an extended curve is rough. Searching 61 defects again, with three times the random moves, found a lower state at 7 of their 183 stable charges (4%).", "definitions": "Q is the mass-weighted distance along the straight line from the higher charge's minimum (x = 0) to the lower's (x = 1). A charge's relaxation energy is its energy at the other's structure above its own minimum. Its phonon energy is from the cell's curvature along Q about that minimum, and its Huang–Rhys factor counts the phonons in its relaxation. A barrier on the curves is the least classical energy at which the two states meet, with the carrier at its band's edge. Tunnelling or a crossing off the line can make a real activation energy far lower, and a repulsive centre's field adds to it. Marcus's is (released − λ)²/4λ, for the mean relaxation energy λ, where the two are within twofold. A capture is inverted if it releases more than the final charge's relaxation energy. Light's energies are vertical ones, between the level and that band's edge. They're given where they lie in the gap and both charges keep the carrier on the defect, and don't show that it glows. A width is at half height, for a Gaussian. It takes one vibration along the line for all those in the cell, and so is narrower than they would give wherever soft and stiff ones both take part. A cross-section is for direct capture by many phonons alone, into one final structure, and is the coefficient over √(3kT/m), with the density-of-states mass. It leaves out capture through excited or hydrogen-like states, other vibrations, Auger capture and light, so a real one can be far larger. The carrier is taken to be in its band, though many oxides trap holes by themselves. A host's atom between the sites, with an empty site beside it, has sometimes just swung aside by about 1 Å, with its bonds whole. A small v is a vacancy.", "notes_with_values_in_HSE06_unless_they_name_another_method": ["In this host HSE06 traps a hole with no defect, about 0.24 eV from its band's edge. So a defect binds one only by as much as its level is deeper than that.", "Some of these results are doubtful; see the notes after them."], "band_gap_eV": {"HSE06": 4.21, "DD-r²SCAN": 5.54, "HISS": 5.39, "r²SCAN": 3.02}, "level_above_valence_band_eV": {"HSE06": 0.22, "DD-r²SCAN": 0.87, "HISS": 0.68, "r²SCAN": -0.47}, "distance_between_the_minima_u½Å": {"HSE06": 6.26, "DD-r²SCAN": 6.44, "HISS": 6.57, "r²SCAN": 5.86}, "longest_move_of_an_atom_Å": {"HSE06": 0.65, "DD-r²SCAN": 0.67, "HISS": 0.68, "r²SCAN": 0.6}, "part_of_each_relaxation_energy_from_ions_beyond_the_cell_eV": 0.3, "states": [{"charge": 2, "net_spin_μB": 1, "structure_in_HSE06": "One N lies 0.51 Å from a 3-fold site of O, with 1 S at 1.63 Å and 3 Ga at 1.99 to 2.12 Å. One S lies 0.67 Å from a 3-fold site of O, with 1 N at 1.63 Å, 5 Ga at 2.31 to 2.95 Å and 4 O at 2.72 to 2.87 Å. Those two atoms are 1.63 Å apart. Of the host's other atoms, these have drawn together: Ga–O from 3.30 to 2.08 Å.", "relaxation_is_a_rough_one_from_an_extended_curve_in": "HSE06 and r²SCAN", "relaxation_energy_eV": {"HSE06": 0.91, "DD-r²SCAN": 1.04, "HISS": 1.1, "r²SCAN": 0.74}, "phonon_energy_meV": {"HSE06": 21, "DD-r²SCAN": 23, "HISS": 23, "r²SCAN": 17}, "Huang_Rhys_factor": {"HSE06": 32.0, "DD-r²SCAN": 36.0, "HISS": 39.0, "r²SCAN": 31.0}}, {"charge": 1, "net_spin_μB": 0, "structure_in_HSE06": "One N lies 0.50 Å from a 3-fold site of O, with 1 S at 1.71 Å and 3 Ga at 1.96 to 2.07 Å. One S lies 0.60 Å from a 3-fold site of O, with 1 N at 1.71 Å, 5 Ga at 2.26 to 2.92 Å and 4 O at 2.77 to 2.87 Å. Those two atoms are 1.71 Å apart.", "relaxation_energy_eV": {"HSE06": 1.59, "DD-r²SCAN": 1.74, "HISS": 1.82, "r²SCAN": 1.36}, "phonon_energy_meV": {"HSE06": 25, "DD-r²SCAN": 26, "HISS": 26, "r²SCAN": 23}, "Huang_Rhys_factor": {"HSE06": 56.0, "DD-r²SCAN": 60.0, "HISS": 62.0, "r²SCAN": 50.0}}], "electron_capture": {"reaction": "N_O–S_O(+2) + e⁻ → N_O–S_O(+1)", "centre": "attractive", "energy_released_eV": {"HSE06": 3.99, "DD-r²SCAN": 4.67, "HISS": 4.71, "r²SCAN": 3.49}, "barrier_on_the_curves_eV": {"HSE06": "over 2.5", "DD-r²SCAN": "over 2.5", "HISS": "over 2.5"}, "Marcus's_barrier_eV": {"HSE06": 1.5, "DD-r²SCAN": 1.94, "HISS": 1.81, "r²SCAN": 1.41}, "emitted_light_eV": {"HSE06": 2.4, "DD-r²SCAN": 2.93, "HISS": 2.89, "r²SCAN": 2.13}, "its_width_at_0_K_eV": {"HSE06": 0.43, "DD-r²SCAN": 0.44, "HISS": 0.44, "r²SCAN": 0.43}, "doubts_on_the_cross_section": "The coupling along the line is very weak, as it is where symmetry forbids it, so other vibrations, or a band just past the edge, may carry the capture. An attractive centre often captures much faster through its hydrogen-like states.", "direct_multiphonon_cross_section_at_300_K_cm²": {"HSE06": "under 1e-24", "DD-r²SCAN": "under 1e-24", "HISS": "under 1e-24", "r²SCAN": "under 1e-24"}, "in_HSE06": {"coupling_eV_per_u½Å": 0.0004, "coupling_taken_at": "N_O–S_O(+2)", "Sommerfeld_factor_at_300_K": 15.0}}, "hole_capture": {"reaction": "N_O–S_O(+1) + h⁺ → N_O–S_O(+2)", "centre": "repulsive", "energy_released_eV": {"HSE06": 0.22, "DD-r²SCAN": 0.87, "HISS": 0.68, "r²SCAN": -0.47}, "barrier_rests_on_an_extended_curve_in": "DD-r²SCAN, HISS and r²SCAN", "barrier_on_the_curves_eV": {"DD-r²SCAN": 0.02, "HISS": 0.08}, "Marcus's_barrier_eV": {"HSE06": 0.21, "DD-r²SCAN": 0.05, "HISS": 0.1, "r²SCAN": 0.55}, "absorbed_light_that_frees_the_carrier_eV": {"HSE06": 1.81, "DD-r²SCAN": 2.61, "HISS": 2.5, "r²SCAN": 0.89}, "doubts_on_the_cross_section": "A point charge overstates the repulsion of so heavy or weakly screened a carrier.", "direct_multiphonon_cross_section_at_300_K_cm²": {"HSE06": 1.6e-22, "DD-r²SCAN": 2.6e-19, "HISS": 3.1e-20, "r²SCAN": "under 1e-24"}, "its_range_among_the_hybrids_in_decades": 3.2, "in_HSE06": {"coupling_eV_per_u½Å": 0.012, "coupling_taken_at": "N_O–S_O(+2)", "Sommerfeld_factor_at_300_K": 1.4e-05, "coefficient_at_300_K_cm³_per_s": 9.8e-16, "cross_section_cm²": {"150 K": "under 1e-24", "450 K": 7.2e-21}, "its_activation_energy_near_300_K_eV": 0.28}}, "agreement_between_methods": {"the_level_lies": {"in the gap's lower half": "HSE06, DD-r²SCAN and HISS", "outside the gap": "r²SCAN"}, "the_lower_barrier_on_the_curves_is": {"the hole's": "HSE06, DD-r²SCAN, HISS and r²SCAN"}, "the_electron's_capture_is": {"inverted": "HSE06, DD-r²SCAN, HISS and r²SCAN"}, "the_hole's_capture_is": {"not inverted": "HSE06, DD-r²SCAN, HISS and r²SCAN"}, "range_of_λ_among_the_hybrids_as_percent_of_its_mean": 15}, "atoms_in_HSE06": {"orbital_that_takes_the_carrier": "By Löwdin's projections at x = 0.5 and one k-point, which can make like atoms differ, it has 41% on S1 (mostly p) and 18% on N1 (mostly p), and 2% on the half of the atoms that is furthest from the defect.", "bonds_and_near_distances_that_change_most_Å_from_+2_to_+1": ["Ga6–O4 2.082 → 2.984", "Ga6–S1 2.819 → 2.266", "O4–Ga8 2.104 → 1.951", "Ga7–O4 2.086 → 1.956", "O3–Ga7 2.007 → 2.096", "Ga5–S1 2.407 → 2.319"], "columns": "atom | place at x = 0, in Å from the defect's middle | move to x = 1, in Å | moments at x = 0 and 1, in μB | Bader charges likewise", "nearest_atoms": ["N1 | 0.16 -0.03 -0.80 | 0.01 -0.01 -0.01 | 0.17 0.00 | -1.51 -1.43", "S1 | -0.16 0.03 0.80 | -0.06 -0.06 0.06 | 0.49 0.00 | 0.36 -0.18", "Ga1 | -0.82 1.52 -1.57 | 0.05 -0.01 0.02 | 0.01 0.00 | 1.93 1.92", "Ga2 | -0.80 -1.63 -1.56 | 0.03 0.04 0.01 | 0.03 0.00 | 1.94 1.92", "Ga3 | 2.27 -0.09 -1.01 | -0.04 0.04 0.03 | 0.01 0.00 | 2.02 2.00", "Ga4 | 0.95 -1.75 1.78 | -0.07 -0.04 -0.01 | 0.02 0.00 | 1.88 1.87", "Ga5 | -2.54 0.00 1.16 | 0.02 -0.04 0.00 | 0.02 0.00 | 1.97 1.95", "Ga6 | 1.39 2.08 1.96 | -0.51 -0.36 -0.18 | 0.02 0.00 | 1.95 1.87", "O1 | -0.17 3.01 1.50 | -0.13 0.07 -0.03 | 0.02 0.00 | -1.32 -1.33", "O2 | -2.51 -1.53 2.27 | -0.07 -0.04 0.00 | 0.03 0.00 | -1.32 -1.34", "O3 | 4.12 -0.06 -0.34 | -0.04 0.02 0.03 | 0.00 0.00 | -1.35 -1.35", "Ga7 | 4.00 1.42 1.01 | -0.05 0.08 0.10 | 0.00 0.00 | 2.04 2.05", "Ga8 | 3.82 4.53 1.08 | 0.05 0.00 0.04 | 0.00 0.00 | 2.05 2.05"]}, "curves_in_HSE06": {"columns": "x | Q in u½Å | the cell's energy in eV above its own minimum, of N_O–S_O(+2) | of N_O–S_O(+1). Brackets mark a point that the curve leaves out, as one charge's electrons are changing their state there or before it, and a dash one that wasn't obtained.", "points": ["-0.62 | -3.91 | 2.700 | 5.115", "-0.52 | -3.24 | 1.468 | 3.708", "-0.38 | -2.41 | 0.610 | 2.623", "-0.34 | -2.15 | 0.443 | 2.382", "0.00 | 0.00 | 0.000 | 1.291", "0.17 | 1.04 | 0.039 | 0.992", "0.33 | 2.09 | 0.117 | 0.723", "0.50 | 3.13 | 0.209 | 0.468", "0.67 | 4.17 | 0.310 | 0.239", "0.83 | 5.22 | 0.428 | 0.068", "1.00 | 6.26 | (0.526) | 0.000", "1.25 | 7.81 | (0.763) | 0.203", "1.41 | 8.85 | (1.190) | 0.635", "1.59 | 9.94 | (1.979) | 1.435", "1.76 | 11.01 | (3.170) | 2.639"]}, "host_crystal": {"primitive_cell_Å": ["0.0000 3.0398 0.0000", "-1.3888 0.0000 5.6410", "6.1283 -1.5199 0.0022"], "supercell_matrix": [[-2, -2, -1], [-4, 1, 0], [1, -1, -2]], "nearest_image_Å": 12.6, "means_over_directions_in_r²SCAN": {"optical_permittivity": 3.78, "static_permittivity": 11.0, "mean_longitudinal_optical_phonon_meV": 80}, "masses_of_one_band_and_valley_in_HSE06": {"electron": {"density_of_states": 0.27, "harmonic_mean": 0.27}, "hole": {"density_of_states": 3.7, "harmonic_mean": 3.6}}}, "notes_on_the_results": {"notes_with_values_in_HSE06_unless_they_name_another_method": ["This N_O–S_O(+2) lies 0.83 eV above the lowest that was found at that charge, which lies on site 1 of O's 3 kinds (3 Ga at a mean 1.91 Å in the crystal) and site 1 of O's 3 kinds (3 Ga at a mean 1.91 Å in the crystal). The level between the two charges' lowest states, which needs a change of site, is at 1.05 eV from the valence band's edge.", "N_O–S_O(+2) is never the lowest charge (a negative U), by at least 0.24 eV: +3 and +1 are equal at 1.29 eV from the valence band's edge, though their lowest states and its own aren't all on one kind of site.", "In HSE06, DD-r²SCAN, HISS and r²SCAN an atom moves by over 0.6 Å, so one straight vibration describes the change only roughly.", "In DD-r²SCAN and HISS the carrier changes its orbital on the defect between the minima. The curves keep to one orbital, so barriers beyond that change are less sure.", "In r²SCAN the level lies outside the gap, so one of the two charges would give up its carrier to a band."]}, "run_times": ["HSE06 relaxation and search for lower electronic states in our DFT code, 4 runs (170 atoms): 25 to 64 s each on one H100.", "HSE06 in our DFT code: both charges' relaxations, the points of both curves, and the searches for lower electronic states (170 atoms): 243 s on one H100.", "HSE06 relaxation of the perfect supercell, and band edges in the primitive cell, in our DFT code (170 atoms): 19 s on one H200.", "HSE06 electron–phonon couplings with the band edges in our DFT code (170 atoms): 110 s on one H100.", "DD-r²SCAN in our DFT code: both charges' relaxations, the points of both curves, and the searches for lower electronic states (170 atoms): 344 s on one H100.", "DD-r²SCAN relaxation of the perfect supercell, and band edges in the primitive cell, in our DFT code (170 atoms): 17 s on one H200.", "HISS in our DFT code: both charges' relaxations, the points of both curves, and the searches for lower electronic states (170 atoms): 347 s on one H100.", "HISS relaxation of the perfect supercell, and band edges in the primitive cell, in our DFT code (170 atoms): 51 s on one H200.", "r²SCAN in our DFT code: both charges' relaxations, the points of both curves, and the searches for lower electronic states (170 atoms): 855 s on 32 vCPUs (Intel Xeon 6975P-C).", "r²SCAN relaxation of the perfect supercell, and band edges in the primitive cell, in our DFT code (170 atoms): 20 s on 32 vCPUs (AMD EPYC)."]}